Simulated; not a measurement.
{"formula": "Sc4ZrAl", "space_group": "Cmmm", "property": "plasma frequency and Fermi velocity", "method": {"name": "r²SCAN", "program": "The DFT code and BoltzTraP2 26.3.1", "known_error": "In our tests on 28 metals, its plasma frequencies missed the measured ones by 13% in the median and were mostly too high, most of all in the magnets Fe and FeSn, at 1.7 and 2.6 times the measured."}, "notes": ["BoltzTraP2 interpolated the bands from 903 irreducible k-points. The sums over the Fermi surface are at 300 K, without spin–orbit coupling. The plasma frequency is Drude's, unscreened. All electrons are taken to have one mean free path λ, which isn't calculated. Correlations that make electrons heavier are left out.", "These are the figures of the magnetic order that is given, and can change much with that order."], "caution": "The crystal's structure or ground state is in some doubt; see the notes after the results.", "values": {"plasma_frequency_eV": 2.35, "rms_fermi_velocity_1e5_m_per_s": 2.14, "resistivity_times_mean_free_path_1e-16_ohm_m2": 20.5, "lowest_plasma_frequency_eV": 2.02, "highest_plasma_frequency_eV": 2.68, "resistivity_times_mean_free_path_along_best_axis_1e-16_ohm_m2": 16.4, "resistivity_times_mean_free_path_along_worst_axis_1e-16_ohm_m2": 26.8}, "structure": {"cell": {"a": 4.432, "b": 13.926, "c": 4.378}, "sites": [["Sc", "4i", 0, 0.3386, 0], ["Sc", "4j", 0, 0.1549, 0.5], ["Zr", "2a", 0, 0, 0], ["Al", "2c", 0.5, 0, 0.5]], "relaxed_in": "r²SCAN", "starting_structure": "a calculated one from the Alexandria database"}, "ground_state": {"method": "r²SCAN", "program": "dft", "energy_above_hull_meV_per_atom": 67, "magnetic_order": "antiferromagnetic"}, "notes_on_the_results": {"notes": ["The plasma frequency is 2.68 eV along c, 2.30 along a and 2.02 along b, with a root mean square of 2.35. On their own k-mesh, these sums have 1.04 states per eV and atom at the Fermi level.", "The resistivity times λ is 16.4 × 10⁻¹⁶ Ω m² along c, 20.9 along a and 26.8 along b, with a harmonic mean of 20.5.", "The remaining notes are on the crystal's structure and ground state.", "Only some starts reach its moments, and DFT often gives such a metal moments that the real one lacks, so this one's may not be real."]}, "run_times": {"this_property": ["r²SCAN single point with band energies, 8 runs (12 atoms, 384 k-points, spin-polarised): from 23 s (bands at 60 k-points) to 67 s (bands at 320 k-points) on 16 vCPUs, summing to 6.3 min.", "BoltzTraP2, band interpolation and Boltzmann transport, 4 runs (12 atoms, 20 bands): from 5 s (144 irreducible k-points) to 9 s (903 irreducible k-points) on 4 vCPUs (AMD EPYC), summing to 27 s.", "Together these used 1.7 vCPU-hours."]}}